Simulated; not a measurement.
{"formula": "ZrAg", "space_group": "P4/nmm", "property": "plasma frequency and Fermi velocity", "method": {"name": "r²SCAN", "program": "The DFT code and BoltzTraP2 26.3.1", "known_error": "In our tests on 28 metals, its plasma frequencies missed the measured ones by 13% in the median and were mostly too high, most of all in the magnets Fe and FeSn, at 1.7 and 2.6 times the measured."}, "notes": ["BoltzTraP2 interpolated the bands from 243 irreducible k-points. The sums over the Fermi surface are at 300 K, without spin–orbit coupling. The plasma frequency is Drude's, unscreened. All electrons are taken to have one mean free path λ, which isn't calculated. Correlations that make electrons heavier are left out."], "values": {"plasma_frequency_eV": 4.49, "rms_fermi_velocity_1e5_m_per_s": 5.33, "resistivity_times_mean_free_path_1e-16_ohm_m2": 13.4, "lowest_plasma_frequency_eV": 4.23, "highest_plasma_frequency_eV": 4.62, "resistivity_times_mean_free_path_along_best_axis_1e-16_ohm_m2": 12.3, "resistivity_times_mean_free_path_along_worst_axis_1e-16_ohm_m2": 16.3}, "structure": {"origin_choice": 2, "cell": {"a": 3.48, "c": 6.607}, "sites": [["Zr", "2c", 0.25, 0.25, 0.1443], ["Ag", "2c", 0.25, 0.25, 0.6128]], "relaxed_in": "r²SCAN", "starting_structure": "a measured one from the Crystallography Open Database"}, "ground_state": {"method": "r²SCAN", "program": "dft", "energy_above_hull_meV_per_atom": 0, "magnetic_order": "none"}, "notes_on_the_results": {"notes": ["The plasma frequency is 4.62 eV in the ab plane and 4.23 along c, with a root mean square of 4.49.", "The resistivity times λ is 12.3 × 10⁻¹⁶ Ω m² in the ab plane and 16.3 along c, with a harmonic mean of 13.4."]}, "run_times": {"this_property": ["r²SCAN single point with band energies, 3 runs (4 atoms, 512 k-points): from 4 s (bands at 105 k-points) to 12 s (bands at 243 k-points) on 4 vCPUs, summing to 25 s.", "BoltzTraP2, band interpolation and Boltzmann transport, 2 runs (4 atoms, 3 bands): 3 s (105 irreducible k-points) and 4 s (243 irreducible k-points) on 4 vCPUs (Intel Xeon).", "Together these used 2.1 vCPU-minutes."]}}